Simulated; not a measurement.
{"property": "migration barrier of a dopant or an impurity", "host": "GeO2", "host_structure": "rutile", "guest": "Zn", "defect": "interstitial Zn", "charge": 2, "unpaired_electrons": 0, "choice_of_charge": "A rough first look in r²SCAN tried the charges +2 and 0. This one was taken as the lowest of those over part of the gap. It needn't be the stable one at a given Fermi level.", "definition": "The highest point of the lowest path that was found on which the guest can travel without end in at least one direction, counted from the defect's lowest form (a form is a relaxed local minimum), at a fixed charge and spin. As for diffusion in equilibrium, the path needn't pass through that form, though a guest that starts there has to get out of it first. The guest may take a host atom's site while that atom stays beside it (within 3.3 Å for the lowest form, unless the path has a lower one, and about 4.7 Å on the way, or 0.3 Å more in the larger cell). It leaves out the energy to form the defect, and any trapping at others.", "method": "Plane-wave PAW DFT in our DFT code, on the host's r²SCAN lattice, with the supercell fixed and all atoms free. Forms were relaxed from many starts and joined by climbing-image elastic bands, in r²SCAN at 420 eV, in 96 sites with one mean-value k-point. The search then went on from its low forms and hops in 288 sites with one mean-value k-point. In all it took 65 relaxations and 40 bands in r²SCAN. r²SCAN's barrier is from single points on the deciding structures, at 520 eV with 2×2×2 k-points. HSE06's adds to each of those the change from r²SCAN to HSE06 in the 96-site cell, where both relaxed the forms and the bands. HSE06 had no search of its own. The barrier has no spin polarisation. Single points at 420 eV, with the searches' k-points, then tested the lowest form and the highest saddle against r²SCAN's triplet and, if that lay under 2.5 eV above, against a start with opposite spins. Warnings about magnetism can come from those. A charged cell has a uniform background, and no correction, which would nearly cancel in a barrier. There is no zero-point, thermal, spin–orbit or added dispersion term.", "known_errors": "Against measured barriers of interstitials, r²SCAN missed 13 in covalent semiconductors, mostly silicon, by 0.11 eV on average (at worst 0.75 too low); 5 of H, Li and He in TiO₂, SnO₂ and In₂O₃ by 0.42 eV on average (at worst 1.15 too low); and 10 loosely measured ones, most in nitrides, by 0.43 eV on average (at worst 1.15 too low). HSE06 did about as well. None was of a halogen or in HfO₂, ZrO₂ or Al₂O₃, and a measured barrier can include trapping or be along a harder direction. The search can miss a lower form or path. A second one, with other random starts and twice the effort, moved 3 of 97 barriers by over 0.1 eV. VASP, on the same structures, came within 0.02 eV of 18 r²SCAN barriers of closed-shell defects in hosts with a gap, on average, and 0.11 at worst.", "migration_barrier_eV": {"r2SCAN": 0.06, "HSE06": 0.06}, "r2SCAN_barrier_is_for_travel": "along [0 0 1]", "directions": {"about": "These are r²SCAN's as relaxed, and those by extent count from form A. Directions and planes are in the conventional cell, and stand for their equivalents, which together may span more dimensions than one path does. All but the lowest had a lighter search, and so are upper bounds.", "r2SCAN_barriers_by_extent_of_travel_eV": {"along [0 0 1]": 0.06, "in all three dimensions": 2.2}}, "path": {"about": "Structures and energies here are r²SCAN's as relaxed, before the final single points, and energies count from form A. A letter stands for all of a form's copies by symmetry, and a hop may be taken either way. Up to five of the lowest forms are listed, with those on the path. Other atoms than those named may lie well off their sites.", "forms": {"A": {"r2SCAN_energy_eV": 0.0, "is": "Zn between the sites. Nearest to the guest are 2 O at 1.85 Å and 4 O at 2.09 to 2.10 Å."}, "B": {"r2SCAN_energy_eV": 0.39, "is": "Zn between the sites, with a displaced Ge atom 2.9 Å from it. Nearest to the guest are 4 O at 1.80 to 2.01 Å."}}, "hops": [{"hop": 1, "between": ["A", "A"], "largest_moves": "Zn by 1.4 Å", "r2SCAN_energies_along_it_eV": [0.0, 0.03, 0.06, 0.03, 0.0], "is_the_highest": true}], "a_sequence_of_hops_that_repeats": [1], "at_the_highest_saddle": "Nearest to the guest are 4 O at 1.88 Å."}, "r2SCAN_as_relaxed_by_sites_in_the_supercell_eV": {"96": 0.06, "288": 0.06, "96, for the larger cell's form and saddle": 0.06}, "structures": {"about": "The cells are the host's r²SCAN ones. The atoms are those within 4.5 Å of the guest, in Å from it, as r²SCAN relaxed them. The saddle needn't lie beside the lowest form.", "space_group": "P4_2/mnm (136)", "conventional_cell_ang": [[4.41, 0.0, 0.0], [0.0, 4.41, 0.0], [0.0, 0.0, 2.87]], "supercell_ang": [[8.821, 8.821, 8.609], [8.821, -8.821, -8.609], [-8.821, 8.821, -8.609]], "lowest_form": ["Zn 0.00 0.00 0.00", "O -0.96 -1.58 -0.02", "O 0.96 1.58 -0.02", "O 1.37 -0.83 1.34", "O -1.37 0.83 1.34", "O 1.36 -0.83 -1.37", "O -1.36 0.83 -1.37", "Ge 2.52 -0.06 -0.02", "Ge -2.52 0.06 -0.02", "Ge -0.03 -2.40 1.44", "Ge 0.03 2.40 1.44", "Ge -0.03 -2.39 -1.47", "Ge 0.03 2.39 -1.47", "O -0.84 -1.37 2.80", "O 0.84 1.37 2.80", "O 0.88 -3.12 -0.02", "O -0.88 3.12 -0.02", "O -0.85 -1.37 -2.83", "O 0.84 1.37 -2.83", "O 3.11 0.86 1.42", "O -3.11 -0.86 1.42", "O 3.11 0.86 -1.46", "O -3.11 -0.86 -1.46", "Ge 2.20 0.00 2.84", "Ge -2.20 0.00 2.84", "Ge 2.20 0.00 -2.87", "Ge -2.20 0.00 -2.87", "O 3.64 -1.43 -0.02", "O -3.64 1.43 -0.02", "O 1.37 3.65 1.42", "O -1.37 -3.65 1.42", "O -1.37 -3.64 -1.46", "O 1.37 3.64 -1.46", "O 0.88 -3.08 2.85", "O -0.88 3.08 2.85", "O 0.88 -3.08 -2.89", "O -0.88 3.08 -2.89"], "highest_saddle": ["Zn 0.00 0.00 0.00", "O -0.91 -1.50 0.69", "O 1.50 -0.91 -0.69", "O 0.91 1.50 0.69", "O -1.50 0.91 -0.69", "Ge 2.49 -0.05 0.74", "Ge -0.05 -2.49 -0.74", "Ge 0.05 2.49 -0.74", "Ge -2.49 0.05 0.74", "O -0.83 -1.36 -2.07", "O 0.83 1.36 -2.07", "O 1.36 -0.83 2.07", "O -1.36 0.83 2.07", "Ge 2.27 0.00 -2.15", "Ge 0.00 -2.27 2.15", "Ge 0.00 2.27 2.15", "Ge -2.27 0.00 -2.15", "O 0.87 -3.12 0.71", "O 3.12 0.87 -0.71", "O -0.87 3.12 0.71", "O -3.12 -0.87 -0.71", "O 0.87 -3.11 -2.16", "O 3.11 0.87 2.16", "O -0.87 3.11 -2.16", "O -3.11 -0.87 2.16", "O 1.35 -0.84 -3.55", "O -1.35 0.84 -3.55", "O 0.84 1.35 3.55", "O -0.84 -1.35 3.55", "O 3.65 -1.41 0.72", "O -1.41 -3.65 -0.72", "O 1.41 3.65 -0.72", "O -3.65 1.41 0.72", "Ge -0.01 -2.19 -3.57", "Ge 0.01 2.19 -3.57", "Ge 2.19 -0.01 3.57", "Ge -2.19 0.01 3.57", "O 3.59 -1.36 -2.14", "O -1.36 -3.59 2.14", "O 1.36 3.59 2.14", "O -3.59 1.36 -2.14"]}, "warnings_in_any_run_including_those_set_aside": {"cutoff_below_recommended": "The cutoff of 420 eV is below the recommended 500 eV.", "neb_end_point": "The last end point is at least 1.113 eV higher than another geometry on the same side of the energy maximum, so the barrier from this end point is underestimated.", "lost_moment": "An atom or the cell lost its initial magnetic moment."}, "run_times": ["a first look at one charge, with several r²SCAN relaxations side by side, in our DFT code (97 atoms): 214 s on 16 vCPUs (AMD EPYC).", "a stretch of the search, which is many r²SCAN relaxations and elastic bands, in our DFT code, 2 runs (97 to 289 atoms): 2,737 to 3,795 s each on 16 vCPUs (AMD EPYC).", "r²SCAN single point, in our DFT code, 2 runs (97 atoms): 16 to 17 s each on 16 vCPUs (AMD EPYC).", "r²SCAN single point, at the higher cutoff and on the finer mesh, in our DFT code, 2 runs (289 atoms): 333 to 452 s each on 16 vCPUs (AMD EPYC).", "relaxations in r²SCAN and then in HSE06, in our DFT code (97 atoms): 97 s on 16 vCPUs (AMD EPYC).", "elastic bands in r²SCAN and then in HSE06, with their ends' relaxations, in our DFT code (97 atoms): 360 s on 16 vCPUs (AMD EPYC).", "HSE06 single point, in our DFT code (97 atoms): 56 s on 16 vCPUs (AMD EPYC).", "r²SCAN single points that test a closed shell against spin-polarised states, in our DFT code, 3 runs (97 to 289 atoms): 46 to 634 s each on 16 vCPUs (AMD EPYC)."]}